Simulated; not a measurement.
{"formula": "Pb2EuAl3O8", "space_group": "Pn-3m", "property": "magnetic ordering temperature, exchange couplings and magnons", "method": {"name": "r²SCAN+U (U = 5.4 eV on Eu) linear response, with a classical Monte Carlo", "program": "The DFT code and UppASD 6.0.2", "known_error": "Our tests had too few crystals with such spins to give its error."}, "notes": ["These values belong to the calculated collinear order, which may well not be the real one, and another order would have others.", "The spins are turned slightly, with all the electrons free to relax, and the energy is mapped on E = −Σ J e·e over pairs of unit vectors, so a positive J favours parallel spins.", "The response is on a k-mesh of 27 points, with 572 empty bands and a smearing of 0.05 eV.", "The values leave out spin–orbit coupling.", "The remaining notes are on the crystal's structure and ground state.", "r²SCAN puts Eu's filled 4f levels too high, which narrows the gap of a compound of divalent Eu or closes it, and its volume can be 5% too small. It also binds trivalent Eu too weakly, by about 0.6 eV for each Eu atom beyond its usual error, in our test against measurement.", "Beside the open 4f shell of trivalent Ce, Eu or Yb, the gap in r²SCAN usually opens at the 4f levels, and was 4 to 8 times too narrow in our tests on five oxides.", "r²SCAN can choose the wrong magnetic order, or give one to a crystal that really has none."], "caution": "Some of these results are doubtful; see the notes after them.", "structure": {"origin_choice": 2, "cell": {"a": 9.494}, "sites": [["Pb", "8e", 0.384, 0.384, 0.384], ["Eu", "4b", 0, 0, 0], ["Al", "12f", 0.5, 0.25, 0.75], ["O", "8e", 0.1397, 0.1397, 0.1397], ["O", "24k", 0.0925, 0.0925, 0.7628]], "relaxed_in": "r²SCAN", "starting_structure": "a measured one from the Crystallography Open Database"}, "values": {"curie_temperature_K": null}, "ground_state": {"method": "r²SCAN", "program": "dft", "energy_above_hull_meV_per_atom": 16, "magnetic_order": "ferromagnetic", "kind_of_order_is_decided_in_this_method": false}, "notes_on_the_results": {"notes": ["In this calculation it is an insulator. Its spins are Eu 6.00 μB, with what they induce around them.", "No coupling reaches 0.01 meV, so its spins are as good as free, and there are no values.", "In our tests this response put near neighbours' couplings up to about 4 meV too far in favour of the order that it started from. With couplings as weak as these, that can decide whether the order is stable, and raise its temperature and its magnons' energies and speeds.", "The remaining notes are on the crystal's structure and ground state.", "Its Eu has a moment of about 6 μB, which marks it as trivalent, or nearly so. The real trivalent ion has no moment in its ground state, since its orbital moment, which is left out here, cancels its spin. r²SCAN also puts its one empty majority-spin 4f level at or just above the Fermi level, which closes any real gap or makes it far too narrow.", "The magnetic order is undecided, since the lowest states are too close to rank with confidence.", "The gap depends on the order: in r²SCAN and on the same k-points, another state, with opposed spins and no net moment, has a gap that is 0.06 eV wider.", "The ground state's band edges weren't searched for again with spin–orbit coupling, so its gap with that may be too wide."]}, "run_times": {"this_property": ["r²SCAN+U single point (56 atoms, 3×3×3 k-mesh, spin-polarised, light settings): 15 s on 16 vCPUs (Intel Xeon).", "r²SCAN+U single point with exchange couplings (56 atoms, 3×3×3 k-mesh, spin-polarised): 6.0 min on 32 vCPUs (Intel Xeon).", "Together these used 3.3 vCPU-hours."]}}